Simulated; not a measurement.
{"formula": "Y4P2Te", "space_group": "R-3m", "property": "relaxed structure and formation energy", "method": {"name": "r²SCAN+rVV10", "program": "dft", "known_error": "On layered crystals in our tests, it missed measured formation enthalpies by 0.08 eV per atom and volumes by 1.9% on average. Its competing phases and elements may have used any of our builds. Put on one zero, their energies agreed within 0.13 meV per atom in nine of ten, but about one magnetic run in fifty ended in another state."}, "notes": ["A learned potential took the relaxation's first steps, and DFT finished it. No distortion of lower symmetry was looked for, except any that an order of spins or orbitals brings, so the crystal may be unstable against one.", "The values with spin–orbit coupling rest on a further run, with no atom moved and the spins started along c. All the others leave it out.", "The hull is built from a list of measured and predicted phases of these elements, in the same method. Most of those were relaxed by a learned potential and then loosely by DFT, which in a few left the potential's cell as it was.", "In our tests the cohesive energies of 22 transition metals missed by 0.4 eV per atom on average, and a compound carries its elements' errors in proportion.", "The states at the Fermi level are averaged over about 0.1 eV.", "A label such as Y1 counts that element's sites, in the structure's order.", "The formation energy is relative to hcp Y (ferromagnetic in r²SCAN+rVV10, unlike the real metal; the moments lower that metal by about 40 meV per Y atom), black P (measured enthalpies usually start from red P or else from white P, which lies higher) and trigonal Te.", "Our list of phases has no other structure of this formula, so none was compared.", "r²SCAN+rVV10 can give a metal moments that are too large, or that the real one lacks, and can choose the wrong order."], "values": {"formation_energy_eV_per_atom": -1.545, "energy_above_hull_meV_per_atom": 62, "cohesive_energy_eV_per_atom": 5.4, "band_gap_eV": 0.0, "states_at_fermi_level_per_eV_per_atom": 0.41, "unenhanced_sommerfeld_coefficient_mJ_per_K2_per_mol_of_atoms": 0.97, "density_g_per_cm3": 4.86, "volume_Å3_per_atom": 26.63, "magnetic_order": "antiferromagnetic", "kind_of_order_is_decided_in_this_method": true, "net_moment_μB_per_formula_unit": 0.0, "formation_energy_with_spin_orbit_eV_per_atom": -1.543, "band_gap_with_spin_orbit_eV": 0.0, "states_at_fermi_level_with_spin_orbit_per_eV_per_atom": 0.41, "dimensions_of_bonding": 2, "is_polar": false, "nearest_neighbours_Å": {"Y–P": 2.77, "Y–Te": 3.1}, "neighbours": {"Y1": "3 P at 2.80 Å [YP₃, with angles of 92°]", "Y2": "3 P at 2.77 Å and 3 Te at 3.10 Å [YP₃Te₃ octahedron, angles 81 to 93°]", "P": "6 Y (3 at 2.77 and 3 at 2.80 Å)", "Te": "6 Y at 3.10 Å"}, "shortest_distances_of_other_pairs_Å": {"Y–Y": 3.84}, "lowest_mixture_of_other_formulas": [{"formula": "Y3P2Te", "space_group": "P6_3/mmc", "share_of_atoms": 0.857, "formation_energy_eV_per_atom": -1.874, "structure_is_by_analogy": true}, {"formula": "Y", "share_of_atoms": 0.143}], "energy_above_that_mixture_meV_per_atom": 62}, "structure": {"cell": {"a": 4.019, "c": 39.975}, "sites": [["Y", "6c", 0, 0, 0.1284], ["Y", "6c", 0, 0, 0.2818], ["P", "6c", 0, 0, 0.4226], ["Te", "3a", 0, 0, 0]], "relaxed_in": "r²SCAN+rVV10", "before_relaxation": {"source": "a calculated one from the Alexandria database", "space_group": "R-3m", "cell": {"a": 4.029, "c": 40.295}, "sites": [["Y", "6c", 0, 0, 0.1281], ["Y", "6c", 0, 0, 0.2816], ["P", "6c", 0, 0, 0.4227], ["Te", "3a", 0, 0, 0]]}}, "notes_on_the_results": {"notes": ["Through its 3 P, Y1 shares edges with 3 Y, and corners with 9 Y (Y–P–Y 92 to 179°). Through its 3 P and 3 Te, Y2 shares edges with 12 Y, and corners with 6 Y (Y–P/Te–Y 179 to 180°).", "The strongest bonds, judged by their lengths, form layers, and the shortest contact between those is Y–Y at 3.84 Å."]}, "run_times": {"relaxation_and_ground_state": ["The learned potential PET-MAD, first guess at the structure, which DFT may not use (7 atoms): 9 s on 4 vCPUs (Intel Xeon).", "r²SCAN+rVV10 single point, 5 runs (7 atoms): from 12 s (196 k-points, spin-polarised, light settings) to 46 s (64 k-points, spin-polarised) on 4 vCPUs, summing to 1.8 min.", "r²SCAN+rVV10 single point, 8 runs (spin-polarised): from 8 s (7 atoms, 432 k-points) to 21 s (14 atoms, 98 k-points, light settings) on 16 vCPUs, summing to 1.9 min.", "r²SCAN+rVV10 relaxation, 2 runs (spin-polarised): 18 s (7 atoms, 256 k-points, 6 steps) and 20 s (14 atoms, 121 k-points, 5 steps) on 16 vCPUs (AMD EPYC).", "r²SCAN+rVV10 single point with band energies (14 atoms, 361 k-points, bands at 60 k-points, spin-polarised): 24 s on 16 vCPUs (AMD EPYC).", "r²SCAN+rVV10 single point with density of states (14 atoms, 49 k-points, 392-point k-mesh for the density of states, spin-polarised): 15 s on 16 vCPUs (AMD EPYC).", "r²SCAN+rVV10+SOC single point with density of states (14 atoms, 49 k-points, 392-point k-mesh for the density of states): 46 s on 16 vCPUs (AMD EPYC).", "Together these used 70 vCPU-minutes."]}}